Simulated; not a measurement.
{"formula": "KY2CuBr8", "space_group": "P-1", "property": "electric field gradients and quadrupole couplings", "method": {"name": "r²SCAN+rVV10", "program": "dft", "known_error": "In our tests on 74 crystals, 83 quadrupole couplings of various elements lay typically 10% from the measured ones, and within 25% four times in five, though small ones can be far off."}, "notes": ["The gradients are for atoms at rest. Vzz is the tensor's principal value of largest size. A coupling is the size of eQVzz/h, for the isotope's tabulated quadrupole moment Q (Stone, IAEA, INDC(NDS)-0833, 2021). A site's number counts its element's sites in the structure's order.", "The remaining notes are on the crystal's structure and ground state.", "r²SCAN binds monovalent Cu in halides too weakly against divalent Cu and the metal, by 0.3 to 0.5 eV for each Cu atom in our tests against measurement. So it makes the real CuCl, CuBr and CuI unstable, and halides with less Cu too stable.", "r²SCAN+rVV10 puts Cu's and Ag's filled d levels too high, so such a compound's gap is typically 1 to 2 eV too narrow, and can close."], "caution": "Some of these results are doubtful; see the notes after them.", "structure": {"cell": {"a": 6.742, "b": 7.758, "c": 8.341, "alpha": 83.6, "beta": 89.42, "gamma": 65.46}, "sites": [["K", "1a", 0, 0, 0], ["Y", "2i", 0.0203, 0.4813, 0.2593], ["Cu", "1b", 0, 0, 0.5], ["Br", "2i", 0.1979, 0.7667, 0.7024], ["Br", "2i", 0.261, 0.2775, 1.0059], ["Br", "2i", 0.2638, 0.2617, 0.5407], ["Br", "2i", 0.2749, 0.671, 0.2554]], "relaxed_in": "r²SCAN+rVV10", "starting_structure": "a calculated one from the Alexandria database"}, "values": {"sites": {"K": {"Vzz_1e21_V_per_m2": 1.97, "asymmetry": 0.93, "isotope": "39K", "quadrupole_coupling_size_MHz": 2.88, "highest_NQR_line_MHz": 1.63}, "Y": {"Vzz_1e21_V_per_m2": -4.51, "asymmetry": 0.75}, "Cu": {"Vzz_1e21_V_per_m2": -6.83, "asymmetry": 0.34, "Vzz_axis": "towards a neighbouring Br", "isotope": "63Cu", "quadrupole_coupling_size_MHz": 36.3, "highest_NQR_line_MHz": 18.5}, "Br1": {"Vzz_1e21_V_per_m2": 16.3, "asymmetry": 0.79, "isotope": "79Br", "quadrupole_coupling_size_MHz": 122, "highest_NQR_line_MHz": 66.9}, "Br2": {"Vzz_1e21_V_per_m2": -9.7, "asymmetry": 0.59, "isotope": "79Br", "quadrupole_coupling_size_MHz": 72.4, "highest_NQR_line_MHz": 38.3}, "Br3": {"Vzz_1e21_V_per_m2": -13.0, "asymmetry": 0.2, "isotope": "79Br", "quadrupole_coupling_size_MHz": 97.3, "highest_NQR_line_MHz": 49.0}, "Br4": {"Vzz_1e21_V_per_m2": 7.78, "asymmetry": 0.25, "isotope": "79Br", "quadrupole_coupling_size_MHz": 58.1, "highest_NQR_line_MHz": 29.3}}}, "ground_state": {"method": "r²SCAN+rVV10", "program": "dft", "energy_above_hull_meV_per_atom": 80, "magnetic_order": "none"}, "notes_on_the_results": {"notes": ["By Löwdin's projections, Cu's d orbitals hold 9.87 electrons, and dxy + dx²−y² − (dxz + dyz)/2 − dz² is +0.11, with z along the axis of Vzz. These counts move charge from anions to cations, so they compare only between sites with like neighbours, and to about 0.03 electron. A positive imbalance makes Vzz more positive, but uneven p orbitals, which aren't counted, often outweigh it.", "Where the asymmetry is near 1, Vzz's sign and axis say little."]}, "run_times": {"this_property": ["r²SCAN+rVV10 single point with electric field gradients (12 atoms, 120 k-points): 28 s on 16 vCPUs (Intel Xeon).", "r²SCAN+rVV10 single point (12 atoms, 120 k-points): 23 s on 16 vCPUs (Intel Xeon).", "Together these used 14 vCPU-minutes."]}}